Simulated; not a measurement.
{"formula": "Ca2BiTaO6", "space_group": "R-3", "property": "refractive index and optical absorption", "method": {"name": "r²SCAN by independent particles, moved to HSE06's gap, without excitons, local fields, phonons or spin–orbit coupling", "program": "dft", "known_error": "In our tests on 54 crystals with direct gaps over 1.2 eV, it missed the refractive index measured below the gap by 3% on average, while Abbe numbers were about a quarter too high, and absorption near the edge was often only half the measured."}, "notes": ["If p, d or f levels of Bi form a band edge, spin–orbit coupling mixes them, which can brighten a weak or forbidden transition, though not one that parity forbids, and can shrink the spread between polarisations.", "The onsets share the error of HSE06's gap. In our tests on 25 oxides of early transition metals to which it gave 2 to 4 eV, HSE06 missed the measured gap, mostly an edge of absorption, by 0.4 eV on average, and was usually too wide.", "Coordinates of k are in the reciprocal axes of the conventional cell.", "The remaining notes are on the crystal's structure and ground state.", "With spin–orbit coupling a gap in r²SCAN is usually too narrow, so it needn't be nearer the real one than the gap without."], "caution": "Some of these results are doubtful; see the notes after them.", "structure": {"cell": {"a": 5.867, "c": 14.156}, "sites": [["Ca", "6c", 0, 0, 0.276], ["Bi", "3a", 0, 0, 0], ["Ta", "3b", 0, 0, 0.5], ["O", "18f", 0.0291, 0.2868, 0.5839]], "relaxed_in": "r²SCAN", "starting_structure": "a calculated one from the Alexandria database"}, "values": {"refractive_index_at_long_wavelengths": 2.17, "electronic_permittivity": 4.73, "refractive_index_at_589_nm": 2.26, "refractive_index_at_589_nm_by_polarisation": {"across c": 2.27, "along c": 2.24}, "birefringence_at_long_wavelengths": 0.036, "birefringence_at_589_nm": 0.028, "abbe_number": 19, "onset_of_direct_absorption_at_1_per_μm_eV": 3.69, "onset_above_band_gap_eV": 0.26, "onset_of_direct_absorption_at_10_per_μm_eV": 3.93, "direct_absorption_at_589_nm_per_μm": 0, "efficiency_of_an_ideal_solar_cell_0.5_μm_thick_by_direct_absorption_percent": 0.9}, "ground_state": {"method": "r²SCAN", "program": "dft", "energy_above_hull_meV_per_atom": 81, "magnetic_order": "none"}, "notes_on_the_results": {"notes": ["Every transition is moved up by 0.69 eV, which makes the least direct gap 3.43 eV, as in HSE06. That is also its band gap.", "The transition across r²SCAN's least direct gap, at the zone-boundary point k = (0, 0, 1.5), is weak: its Kane energy 2|p|²/m is 0.41 eV, as a mean over polarisations (0.00 across c and 1.2 along c). The first transition at that point whose mean Kane energy is 1 eV or more lies 0.97 eV higher.", "Some polarisation reaches 1 per μm at 3.49 eV, and at 3.73 eV all of them do, a spread of 0.24 eV. By axis, it is first reached at 3.73 eV across c and 3.49 eV along c.", "Up to 10 eV, the mean ε₂, smoothed by 0.1 eV, has peaks of 3.8 at 4.9 eV, 6.9 at 6.3 eV and 3.9 at 9.3 eV.", "Spin–orbit coupling, which is left out, narrows the least direct gap by 0.46 eV, and may move the onsets by as much. A solar cell's efficiency could be far from this one.", "The remaining notes are on the crystal's structure and ground state.", "Without spin–orbit coupling, a wide gap in r²SCAN of an oxide of Bi is typically within about 10% of the measured edge of absorption."]}, "run_times": {"this_property": ["HSE06 single point with band energies (10 atoms, 4×4×4 k-mesh, bands at 2 k-points): 33 s on 16 vCPUs (Intel Xeon).", "r²SCAN single point with independent-particle optics (10 atoms, 5×5×5 k-mesh, 88 bands, k·p interpolation between the k-points): 22 s on 4 vCPUs (AMD EPYC).", "r²SCAN single point with independent-particle optics (10 atoms, 5×5×5 k-mesh, 1 k-point for the optics, 32 empty bands): 7 s on 4 vCPUs (AMD EPYC).", "Together these used 11 vCPU-minutes."]}}